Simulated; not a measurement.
{"formula": "Hg3BeS4", "space_group": "I-42m", "property": "elastic stiffness", "method": {"name": "r²SCAN, from the stresses under strains of about 1% with the atoms relaxed, at 0 K", "program": "dft", "known_error": "In our tests of r²SCAN on semiconductors and insulators without moments, the bulk modulus was typically 6% from the measured one (167 crystals), and the shear modulus 4%, mostly too high (57)."}, "notes": ["The constants are the independent ones, in Voigt's notation, with x along a and y in the plane of a and b.", "The first three moduli are a polycrystal's, as Hill's means of Reuss's and Voigt's bounds, and they give the sound speeds and the Debye temperature. The hydrostatic bulk modulus is a single crystal's, in the limit of zero pressure. The minimum conductivity is Cahill's estimate of what vibrations alone would carry in the same solid fully disordered, at high temperature, and isn't the crystal's.", "An elastically stable crystal can still have unstable vibrations.", "The values leave out spin–orbit coupling."], "caution": "The crystal's structure or ground state is in some doubt; see the notes after the results.", "structure": {"cell": {"a": 5.661, "c": 11.19}, "sites": [["Hg", "2a", 0, 0, 0], ["Hg", "4d", 0, 0.5, 0.25], ["Be", "2b", 0, 0, 0.5], ["S", "8i", 0.2164, 0.2164, 0.39]], "relaxed_in": "r²SCAN", "starting_structure": "a calculated one from the Open Quantum Materials Database"}, "values": {"bulk_modulus_GPa": 66.8, "shear_modulus_GPa": 22.3, "young_modulus_GPa": 60.2, "poisson_ratio": 0.35, "elastically_stable": true, "elastic_constants_GPa": {"C11": 86.5, "C12": 57.5, "C13": 57.5, "C33": 83.8, "C44": 28.9, "C66": 33.5}, "density_g_per_cm3": 6.84, "hydrostatic_bulk_modulus_GPa": 66.8, "bulk_modulus_bounds_GPa": [66.8, 66.8], "shear_modulus_bounds_GPa": [20.7, 23.9], "universal_anisotropy_index": 0.76, "bulk_over_shear_modulus": 3.0, "young_moduli_along_x_y_z_GPa": [40.1, 40.1, 37.9], "linear_compressibilities_along_x_y_z_per_TPa": [4.82, 4.82, 5.32], "longitudinal_sound_speed_km_per_s": 3.76, "transverse_sound_speed_km_per_s": 1.81, "mean_sound_speed_km_per_s": 2.03, "debye_temperature_K": 214, "minimum_lattice_thermal_conductivity_W_per_m_K": 0.52}, "ground_state": {"method": "r²SCAN", "program": "dft", "energy_above_hull_meV_per_atom": 50, "magnetic_order": "none"}, "notes_on_the_results": {"notes": ["The remaining notes are on the crystal's structure and ground state.", "Without spin–orbit coupling, a narrow gap in r²SCAN of a compound of Sb, Te, Hg or Tl can be too wide as well as too narrow."]}, "run_times": {"this_property": ["r²SCAN relaxation in a fixed cell for the elastic constants, 5 runs (8 atoms, 288 k-points): from 7 s (2 steps) to 22 s (6 steps) on 16 vCPUs (AMD EPYC), summing to 86 s.", "r²SCAN single point for the elastic constants (8 atoms, 288 k-points): 11 s on 4 vCPUs (AMD EPYC).", "Together these used 24 vCPU-minutes."]}}